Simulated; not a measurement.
{"formula": "RbUBr6", "space_group": "R-3", "property": "altermagnetism and spin splitting", "method": {"name": "r²SCAN+rVV10", "program": "dft", "known_error": "Its classing of a given order agreed with a second analysis for all 137 antiferromagnets in our tests, so it is as sure as the calculated order and structure."}, "notes": ["These values belong to the calculated collinear order, which may well not be the real one, and another order would have others.", "The values leave out spin–orbit coupling.", "The remaining notes are on the crystal's structure and ground state.", "A partly filled 5f shell has several states in r²SCAN, and a calculation can end in one that is up to 0.1 eV per atom above the lowest, with another gap and another ranking of the magnetic orders. An order of the 5f electrons can distort a crystal far more here than it really does: in our tests it strained a cubic one by 3.5%.", "The moments on uranium are the spins alone, without the orbital moment, which opposes the spin and is usually as large or larger. The real moments on uranium, and their order, may be quite different, or they may vanish.", "r²SCAN puts the filled 5f levels of uranium too high and the empty ones too low, so the real gap may be much wider than r²SCAN's, as it was by 1.5 to 2 eV in our tests of three dioxides.", "With spin–orbit coupling a gap in r²SCAN+rVV10 is usually too narrow, so it needn't be nearer the real one than the gap without.", "r²SCAN+rVV10 can choose the wrong magnetic order, or give one to a crystal that really has none."], "structure": {"cell": {"a": 10.16, "c": 9.24}, "sites": [["Rb", "3a", 0, 0, 0], ["U", "3b", 0, 0, 0.5], ["Br", "18f", 0.0565, 0.2362, 0.6709]], "relaxed_in": "r²SCAN+rVV10", "starting_structure": "a calculated one from the Alexandria database"}, "values": {"is_altermagnet": false, "largest_spin_moment_within_a_sphere_μB": 1.2}, "ground_state": {"method": "r²SCAN+rVV10", "program": "dft", "energy_above_hull_meV_per_atom": 0, "magnetic_order": "antiferromagnetic"}, "notes_on_the_results": {"notes": ["In the calculated order, spins are opposed in 1/3 of the U–U pairs at 6.63 Å and in 2/3 at 8.51 Å. The real crystal's pattern can be another.", "It isn't an altermagnet, since a translation takes one spin's atoms to the other's, which makes the two spins' bands the same at every k-point. None of the orders that were searched is one.", "The remaining notes are on the crystal's structure and ground state.", "The crystal's relaxation began in space group C2/m with 8 atoms in the primitive cell, and didn't keep that symmetry, though it ended within 0.03 Å of some that it had lacked."]}}